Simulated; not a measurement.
{"formula": "Ti5Fe7", "space_group": "P-3m1", "property": "plasma frequency and Fermi velocity", "method": {"name": "r²SCAN", "program": "The DFT code and BoltzTraP2 26.3.1", "known_error": "In our tests on 28 metals, its plasma frequencies missed the measured ones by 13% in the median and were mostly too high, most of all in the magnets Fe and FeSn, at 1.7 and 2.6 times the measured."}, "notes": ["BoltzTraP2 interpolated the bands from 1117 irreducible k-points. The sums over the Fermi surface are at 300 K, without spin–orbit coupling. The plasma frequency is Drude's, unscreened. All electrons are taken to have one mean free path λ, which isn't calculated. Correlations that make electrons heavier are left out.", "These are the figures of the magnetic order that is given, and can change much with that order.", "The remaining notes are on the crystal's structure and ground state.", "r²SCAN puts the magnetic metals Cr, Fe and Co too low in energy beside many of their compounds, so one that has been made can seem unstable, most of all where that element is among its competing phases.", "r²SCAN can give a metal moments that are too large, or that the real one lacks, and can choose the wrong order."], "structure": {"cell": {"a": 4.878, "c": 7.942}, "sites": [["Ti", "1a", 0, 0, 0], ["Ti", "2d", "1/3", "2/3", 0.0668], ["Ti", "2d", "1/3", "2/3", 0.4405], ["Fe", "1b", 0, 0, 0.5], ["Fe", "6i", 0.1705, 0.8295, 0.7453]], "relaxed_in": "r²SCAN", "starting_structure": "a guess, made by putting other elements into another crystal's structure, and relaxing or resizing it with learned potentials"}, "values": {"plasma_frequency_eV": 2.93, "rms_fermi_velocity_1e5_m_per_s": 2.74, "resistivity_times_mean_free_path_1e-16_ohm_m2": 17.0, "lowest_plasma_frequency_eV": 2.68, "highest_plasma_frequency_eV": 3.04, "resistivity_times_mean_free_path_along_best_axis_1e-16_ohm_m2": 16.8, "resistivity_times_mean_free_path_along_worst_axis_1e-16_ohm_m2": 17.3, "spin_polarisation_of_current_percent": 16}, "ground_state": {"method": "r²SCAN", "program": "dft", "energy_above_hull_meV_per_atom": 55, "magnetic_order": "ferrimagnetic"}, "notes_on_the_results": {"notes": ["The plasma frequency is 3.04 eV in the ab plane and 2.68 along c, with a root mean square of 2.93.", "The resistivity times λ is 16.8 × 10⁻¹⁶ Ω m² in the ab plane and 17.3 along c, with a harmonic mean of 17.0.", "The mean plasma frequency is 2.22 eV for the majority spin and 1.90 eV for the minority spin, which add in squares. In these sums the two spins have 0.30 and 0.29 states per eV and atom, with root-mean-square velocities of 2.91 and 2.55 × 10⁵ m/s. With one relaxation time, the current's spin polarisation is 16%, in favour of the majority spin."]}, "run_times": {"this_property": ["r²SCAN single point with band energies, 9 runs (12 atoms, 700 k-points, spin-polarised): from 19 s (bands at 54 k-points) to 65 s (bands at 320 k-points) on 16 vCPUs, summing to 5.6 min.", "BoltzTraP2, band interpolation and Boltzmann transport, 4 runs (12 atoms, 18 bands): from 6 s (54 irreducible k-points) to 13 s (1,117 irreducible k-points) on 4 vCPUs (AMD EPYC), summing to 33 s.", "Together these used 92 vCPU-minutes."]}}